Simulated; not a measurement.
{"material": "amorphous SiO₂/largely crystalline HfO₂ with an oxide layer of 75% Nb and 25% Ac", "family": "dipole layers between amorphous silica and largely crystalline hafnia", "design": {"dopant": "Ac", "codopant": "Nb", "share": 75}, "added_cations_1e14_per_cm2": {"Ac": 1.81, "Nb": 5.44}, "method": "Learned potentials made this structure. NEP89 quenched the two films, and PET-MAD relaxed them, and then, with every mass set to 25 u, melted the middle of the stack at 5000 K, held it at 3200 K for 4.5 ps, cooled it to 1400 K in 9 ps and then to 100 K, and relaxed it. r²SCAN at 500 eV (PAW, Γ point, dipole correction) then relaxed it for up to 12 steps, towards 0.12 eV/Å. Atoms tagged 0 stayed where the potentials put them, and those tagged 2 moved as one body. The undoped stacks' and crystalline oxides' values were calculated beforehand in the DFT code, with the same PAW files. A threshold shift is the vacuum step of a blank, which is the same stack with a layer of HfO₂, less this stack's.", "check_against_measurements": "This method missed its check: for six elements, differences between mean shifts were 0.32 V off, where 0.25 was allowed and predicting no change gives 0.44. That supports a large change's direction, and not its size. The other quantities are unchecked. No measured shift was compared for Ac. No measured shift was compared for Nb.", "limits": "There is no silicon channel, gate metal or fixed charge, and the layer was put at the interface by hand. The potentials have no explicit long-range electrostatics. PET-MAD's energies favour large dipoles more than r²SCAN's do, so it probably exaggerates differences between layers. The slab's free faces can set its gap. The melt's height is fixed by an assumed volume for each oxide, which the added thickness mostly repeats.", "note": "This is one small glass. Its step scatters from glass to glass by 0.6 to 1.2 V, depending on the layer, so only the mean of many is a prediction. A state's shares are as the DFT code divides it among the atoms, and another division would give other shares.", "zero_of_the_shifts": "The blank only adds HfO₂ to HfO₂, which should shift nothing, yet its vacuum step lies 0.26 ± 0.05 V from that of the stack with no layer, for an unknown cause. So the zero of these shifts is unsure by about that much, and those from the blank were mostly more negative than the measured ones. This layer's mean shift is negative from the blank and positive from the stack with no layer, so the calculation doesn't show which way it moves a threshold.", "threshold_shift_of_all_cells_V": {"mean": -0.181, "standard_error": 0.074, "cells": 128, "mean_from_the_stack_with_no_layer": 0.084}, "r2SCAN": {"vacuum_step_hafnia_less_silica_eV": -0.524, "slab_gap_eV": 2.938, "highest_filled_state_shares": {"O": 0.96, "Si": 0.0, "Hf": 0.04, "Nb": 0.0, "Ac": 0.0}, "lowest_empty_state_shares": {"O": 0.31, "Si": 0.0, "Hf": 0.03, "Nb": 0.66, "Ac": 0.0}, "threshold_shift_V": -0.742, "largest_force_left_eV_per_angstrom": 0.626, "dopants": {"Ac": {"effective_coordination_number": 5.38, "oxygen_bond_angstrom": 2.51, "share_of_its_oxygens_on_Si": 0.58, "share_of_its_oxygens_on_Hf": 0.17}, "Nb": {"effective_coordination_number": 4.3, "oxygen_bond_angstrom": 1.9, "share_of_its_oxygens_on_Si": 0.24, "share_of_its_oxygens_on_Hf": 0.6}}, "Si_O_Si_bridges": 44, "oxygens_on_one_Si": 9, "O_O_bonds": 0}, "structure_from_the_learned_potentials": {"cell_angstrom": [10.5, 10.5, 30.0], "elements": "O O Si O O O O O O Si Si O Si Si Si O O O Si O O O Si O O O Si Si O O Si O O O Si O Si O O Si O O O O O Si O Si O Si Si O O Si Si Si O O O O O Si O O O O Si Si O O O O Hf O O Hf Hf O O Hf O O O Hf O O O O O O O O O Hf O O O Hf Hf O O Hf O Hf O O Hf O Hf O Hf O O O Hf O Hf Hf O O O O O Hf Hf O Hf Hf Hf Hf O O O O O O Hf O O O O Hf O O O O Nb Nb O O Nb O O O O O O Nb O O Nb Ac O O O O Nb O O Ac", "tags": "01111011100000101111101111100001011011100010001001100011011011101101010121122121111122211211222211222111122221212111122222112112111111221122222211111111111111111111111111", "positions_angstrom": [[4.499, 5.243, 8.251], [1.821, 2.622, 10.05], [6.395, 7.002, 14.785], [10.049, 9.095, 12.089], [2.614, 8.927, 12.191], [5.368, 9.921, 8.081], [6.858, 5.924, 13.646], [9.26, 0.261, 10.272], [3.574, 3.862, 13.031], [0.792, 3.009, 8.902], [7.914, 2.068, 6.627], [8.447, 5.785, 8.76], [2.76, 0.124, 5.887], [0.438, 2.083, 6.117], [7.777, 6.786, 9.836], [2.792, 8.955, 5.473], [2.603, 6.724, 13.48], [8.596, 8.207, 9.844], [2.399, 8.32, 13.735], [7.934, 6.16, 11.298], [9.691, 3.366, 17.318], [0.823, 3.657, 5.732], [3.681, 8.457, 11.017], [6.039, 0.764, 10.089], [7.578, 9.349, 11.906], [7.642, 2.186, 11.168], [9.984, 3.234, 13.148], [3.788, 9.513, 8.274], [1.086, 4.467, 8.183], [6.609, 2.054, 5.622], [2.963, 7.455, 6.304], [3.65, 6.995, 10.306], [4.731, 3.863, 5.997], [1.834, 2.322, 16.744], [4.807, 5.996, 9.692], [4.02, 1.155, 5.468], [4.741, 3.724, 11.94], [9.411, 8.354, 17.236], [5.121, 8.575, 11.71], [8.201, 5.135, 7.303], [9.337, 1.757, 5.874], [6.716, 5.608, 6.734], [10.038, 2.022, 12.04], [8.079, 3.522, 7.331], [2.84, 0.066, 7.506], [6.01, 0.874, 8.496], [6.178, 6.869, 9.52], [5.057, 2.26, 6.154], [9.622, 5.495, 6.533], [9.12, 1.84, 10.667], [6.101, 1.647, 11.52], [3.342, 8.028, 7.781], [1.396, 0.926, 5.426], [5.08, 5.308, 6.722], [9.836, 8.525, 13.632], [8.276, 5.885, 12.83], [7.493, 1.018, 7.818], [0.865, 8.543, 14.21], [4.514, 2.287, 11.14], [1.676, 6.366, 6.321], [4.999, 4.895, 10.877], [6.17, 9.349, 12.648], [9.77, 2.862, 9.599], [4.261, 6.503, 5.924], [3.411, 9.59, 9.877], [8.985, 4.443, 12.859], [0.707, 5.04, 6.67], [8.883, 9.348, 10.974], [0.707, 1.94, 7.699], [6.032, 3.067, 12.716], [5.08, 1.998, 7.767], [6.254, 8.46, 14.02], [9.244, 4.794, 23.034], [3.614, 2.736, 19.595], [5.987, 9.339, 16.562], [3.992, 2.207, 24.14], [7.492, 2.208, 24.142], [9.585, 2.587, 14.558], [5.742, 6.156, 24.515], [2.169, 9.303, 18.918], [2.246, 0.193, 20.72], [5.828, 10.307, 20.874], [9.166, 7.546, 20.773], [0.344, 1.25, 20.485], [0.488, 8.93, 22.758], [9.245, 3.352, 24.564], [3.992, 8.93, 22.756], [2.207, 5.424, 20.821], [7.967, 10.349, 18.547], [3.996, 6.208, 22.556], [4.542, 3.801, 17.446], [1.51, 0.875, 14.242], [7.487, 8.928, 22.757], [9.237, 10.042, 23.042], [7.49, 6.21, 22.556], [9.238, 0.908, 24.514], [9.937, 5.734, 18.495], [0.38, 6.287, 20.412], [5.74, 10.046, 23.045], [7.497, 3.68, 22.748], [2.241, 3.349, 24.558], [9.077, 3.768, 19.168], [0.392, 10.468, 18.96], [5.72, 3.805, 19.13], [2.247, 5.392, 17.919], [0.493, 6.21, 22.555], [5.745, 4.796, 23.033], [5.741, 0.911, 24.521], [0.489, 7.453, 24.145], [9.217, 10.307, 20.918], [3.991, 7.454, 24.144], [0.673, 7.941, 19.283], [9.236, 8.598, 24.569], [5.798, 7.571, 20.812], [7.348, 6.484, 20.513], [7.393, 2.625, 18.589], [9.371, 9.002, 19.349], [0.491, 2.206, 24.138], [2.24, 6.154, 24.511], [3.995, 3.678, 22.746], [2.241, 0.907, 24.512], [0.488, 0.959, 22.555], [5.115, 6.513, 15.629], [7.431, 1.008, 20.218], [7.487, 7.454, 24.146], [5.775, 4.948, 20.882], [8.014, 9.924, 16.407], [2.24, 10.041, 23.04], [4.214, 0.91, 20.362], [4.097, 6.598, 20.545], [0.584, 5.508, 15.151], [5.822, 2.236, 20.442], [9.302, 4.971, 20.881], [3.936, 10.4, 18.515], [3.998, 0.959, 22.557], [2.24, 8.597, 24.567], [2.334, 3.453, 18.29], [7.296, 3.931, 15.799], [7.488, 0.96, 22.558], [0.493, 3.679, 22.744], [5.738, 8.601, 24.574], [2.244, 4.793, 23.033], [9.241, 6.156, 24.513], [5.743, 3.354, 24.559], [3.374, 7.872, 17.405], [7.456, 5.142, 18.799], [4.185, 9.73, 16.47], [8.5, 2.624, 16.108], [9.048, 2.26, 20.538], [7.192, 1.215, 15.922], [1.968, 5.075, 14.202], [4.194, 0.888, 15.794], [3.222, 4.772, 15.554], [9.706, 0.707, 16.429], [7.668, 7.665, 18.777], [1.968, 9.913, 16.828], [5.812, 0.461, 12.703], [1.054, 0.806, 15.995], [9.276, 7.005, 13.423], [8.872, 9.333, 14.638], [3.824, 6.071, 17.109], [5.128, 3.013, 15.192], [7.606, 6.941, 15.897], [1.045, 3.659, 13.122], [3.475, 8.941, 14.762], [3.059, 8.167, 20.239], [8.583, 6.68, 17.508], [0.755, 2.986, 19.483], [4.802, 5.908, 18.722], [2.234, 1.497, 11.966]]}, "structure_after_r2SCAN": {"cell_angstrom": [10.5, 10.5, 30.0], "elements": "O O Si O O O O O O Si Si O Si Si Si O O O Si O O O Si O O O Si Si O O Si O O O Si O Si O O Si O O O O O Si O Si O Si Si O O Si Si Si O O O O O Si O O O O Si Si O O O O Hf O O Hf Hf O O Hf O O O Hf O O O O O O O O O Hf O O O Hf Hf O O Hf O Hf O O Hf O Hf O Hf O O O Hf O Hf Hf O O O O O Hf Hf O Hf Hf Hf Hf O O O O O O Hf O O O O Hf O O O O Nb Nb O O Nb O O O O O O Nb O O Nb Ac O O O O Nb O O Ac", "tags": "01111011100000101111101111100001011011100010001001100011011011101101010121122121111122211211222211222111122221212111122222112112111111221122222211111111111111111111111111", "positions_angstrom": [[4.499, 5.243, 8.251], [1.845, 2.581, 9.996], [6.942, 6.941, 14.736], [10.345, 9.102, 11.878], [2.868, 8.816, 12.148], [5.368, 9.921, 8.081], [7.456, 5.772, 13.696], [9.563, 0.297, 10.18], [3.87, 4.181, 13.185], [0.792, 3.009, 8.902], [7.914, 2.068, 6.627], [8.447, 5.785, 8.76], [2.76, 0.124, 5.887], [0.438, 2.083, 6.117], [7.854, 6.861, 9.788], [2.792, 8.955, 5.473], [2.818, 6.741, 13.648], [8.704, 8.269, 9.681], [2.735, 8.364, 13.739], [8.079, 6.406, 11.296], [10.337, 3.547, 16.95], [0.823, 3.657, 5.732], [3.916, 8.405, 10.979], [5.982, 0.949, 10.082], [7.833, 9.417, 11.768], [7.825, 1.925, 11.269], [10.191, 3.34, 13.066], [3.788, 9.513, 8.274], [1.086, 4.467, 8.183], [6.609, 2.054, 5.622], [2.963, 7.455, 6.304], [3.776, 6.948, 10.31], [4.731, 3.863, 5.997], [2.438, 2.434, 16.54], [4.89, 5.916, 9.688], [4.02, 1.155, 5.468], [4.711, 3.668, 11.95], [10.346, 8.489, 16.794], [5.385, 8.588, 11.568], [8.201, 5.135, 7.303], [9.337, 1.757, 5.874], [6.716, 5.608, 6.734], [10.29, 2.081, 12.006], [8.079, 3.522, 7.331], [2.84, 0.066, 7.506], [6.01, 0.874, 8.496], [6.241, 6.827, 9.528], [5.057, 2.26, 6.154], [9.622, 5.495, 6.533], [9.288, 1.833, 10.694], [6.206, 1.622, 11.594], [3.342, 8.028, 7.781], [1.396, 0.926, 5.426], [5.08, 5.308, 6.722], [10.196, 8.594, 13.457], [8.693, 5.953, 12.677], [7.493, 1.018, 7.818], [1.195, 8.707, 14.1], [4.353, 2.14, 11.457], [1.676, 6.366, 6.321], [4.981, 4.706, 10.746], [6.453, 9.298, 12.563], [9.776, 2.905, 9.6], [4.261, 6.503, 5.924], [3.487, 9.557, 9.883], [9.43, 4.572, 12.392], [0.707, 5.04, 6.67], [9.113, 9.37, 10.824], [0.707, 1.94, 7.699], [6.171, 3.096, 12.507], [5.08, 1.998, 7.767], [6.646, 8.28, 13.815], [10.135, 4.85, 22.737], [3.822, 2.418, 19.528], [6.55, 9.351, 16.266], [4.884, 2.263, 23.843], [8.384, 2.264, 23.845], [9.377, 2.882, 14.353], [6.633, 6.212, 24.218], [2.947, 9.34, 18.71], [3.062, 0.01, 20.517], [6.692, 10.401, 20.612], [10.089, 7.634, 20.529], [1.23, 1.365, 20.212], [1.38, 8.987, 22.461], [10.136, 3.408, 24.267], [4.883, 8.986, 22.458], [3.103, 5.367, 20.634], [8.695, 10.336, 18.34], [4.887, 6.264, 22.259], [5.07, 3.744, 17.453], [1.848, 0.99, 14.125], [8.378, 8.985, 22.46], [10.128, 10.099, 22.744], [8.381, 6.266, 22.259], [10.129, 0.964, 24.217], [10.822, 5.803, 18.234], [1.344, 6.337, 20.096], [6.631, 10.102, 22.747], [8.388, 3.736, 22.451], [3.132, 3.406, 24.261], [9.962, 3.85, 18.923], [1.212, 10.619, 18.663], [6.687, 3.965, 18.665], [3.012, 5.559, 18.127], [1.384, 6.267, 22.258], [6.636, 4.852, 22.736], [6.632, 0.967, 24.224], [1.38, 7.509, 23.847], [10.113, 10.383, 20.63], [4.882, 7.51, 23.847], [1.464, 8.011, 18.926], [10.128, 8.654, 24.272], [6.712, 7.593, 20.454], [8.322, 6.556, 20.187], [8.353, 2.586, 18.32], [10.202, 9.066, 19.088], [1.382, 2.263, 23.841], [3.131, 6.21, 24.214], [4.886, 3.734, 22.449], [3.132, 0.964, 24.214], [1.38, 1.015, 22.258], [5.612, 6.312, 15.425], [8.245, 1.084, 19.956], [8.378, 7.51, 23.848], [6.612, 4.943, 20.525], [8.533, 9.977, 16.241], [3.131, 10.098, 22.742], [4.985, 0.911, 20.092], [5.033, 6.598, 20.262], [0.794, 5.854, 15.436], [6.488, 2.272, 19.818], [10.223, 5.07, 20.607], [4.699, 10.418, 18.222], [4.889, 1.015, 22.26], [3.131, 8.653, 24.27], [3.061, 3.507, 18.115], [7.5, 4.006, 16.321], [8.379, 1.016, 22.261], [1.384, 3.736, 22.447], [6.629, 8.657, 24.276], [3.135, 4.85, 22.736], [10.132, 6.212, 24.216], [6.634, 3.41, 24.262], [4.01, 7.996, 17.156], [8.364, 5.156, 18.623], [4.77, 9.88, 16.212], [8.853, 2.73, 16.187], [9.892, 2.307, 20.299], [7.68, 1.223, 15.883], [2.133, 5.183, 14.434], [4.774, 1.021, 15.527], [3.424, 4.835, 15.727], [10.223, 0.857, 16.228], [8.767, 7.641, 18.42], [2.631, 10.012, 16.628], [6.03, 0.378, 12.705], [1.586, 0.9, 15.919], [9.742, 7.035, 13.27], [9.204, 9.431, 14.385], [4.408, 6.217, 17.025], [5.51, 3.285, 15.047], [8.174, 7.086, 15.792], [1.19, 3.816, 13.413], [3.934, 9.008, 14.568], [3.829, 8.041, 19.921], [9.729, 6.781, 16.989], [1.428, 3.145, 19.201], [5.718, 6.033, 18.342], [2.19, 1.062, 11.694]]}, "run_times": ["melt and quench of 2 cells with the learned potential PET-MAD, 64 runs (170 atoms): 3,037 to 6,193 s each on 4 vCPUs (AMD EPYC, Intel Xeon).", "r²SCAN relaxation, 128 runs (170 atoms): 350 to 2,711 s each on 16 vCPUs (AMD EPYC, Intel Xeon).", "HSE06 single point, 4 runs (170 atoms): 1,071 to 3,193 s each on 16 vCPUs (AMD EPYC, Intel Xeon)."]}